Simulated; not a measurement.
{"formula": "Ta4RhSi", "space_group": "P4/mcc", "property": "optical response and colour of a metal", "method": {"name": "r²SCAN", "program": "dft", "known_error": "In our tests on 21 metals, its reflectance near 633 nm missed the measured one by 4 percentage points in the median, but by 19 to 28 in copper, TiN and AuAl₂, and in an earlier test by 38 in VN."}, "notes": ["The spectrum is that of independent particles, without local fields or spin–orbit coupling. The free electrons' damping isn't calculated, but taken as 0.1 eV. The transitions between bands are smeared by 0.1 eV, and their lifetimes, which would smooth peaks and dips, are left out.", "A reflectance is a flat surface's at normal incidence, and the colour is that of its mirror reflection in daylight. They and ε are means over polarisations. The film is free-standing and has that mean ε, and the sunlight is AM1.5G. The sphere is far smaller than the wavelength, and a value for a range is a mean over photon energy.", "The lowest plasmon is taken as the first energy at which ε₁ rises through zero with an ε₂ under 2, or under 5 if that zero is sharp. The strongest peak of energy loss can lie far higher. Over 8 eV ε₁ often grazes zero, so the plasmon can be many eV wide, and another zero could have counted. Its energy hasn't been tested against measurement."], "structure": {"cell": {"a": 6.252, "c": 5.096}, "sites": [["Ta", "8m", 0.1601, 0.3423, 0], ["Rh", "2a", 0, 0, 0.25], ["Si", "2c", 0.5, 0.5, 0.25]], "relaxed_in": "r²SCAN", "starting_structure": "a calculated one from the Alexandria database"}, "values": {"unscreened_plasma_energy_of_free_electrons_eV": 2.57, "least_unscreened_plasma_energy_over_polarisations_eV": 2.34, "polarisation_of_plasmon_and_onset": "along c", "lowest_plasmon_eV": 18.64, "interband_onset_eV": null, "reflectance_percent": {"450 nm": 54, "550 nm": 52, "633 nm": 54, "650 nm": 55}, "permittivity_at_633_nm": {"ε1": 3.5, "ε2": 24}, "interband_ε2": {"0.5 eV": 74, "0.75 eV": 53, "1 eV": 40, "1.25 eV": 36, "1.5 eV": 31, "2 eV": 24, "3 eV": 19, "5 eV": 13}, "colour_CIELAB": {"L*": 78, "a*": 2, "b*": -1, "C*": 2}, "sunlight_absorbed_by_an_opaque_piece_percent": 42, "daylight_through_a_10_nm_film_percent": 19, "width_of_hyperbolic_range_eV": 0.0, "absorption_of_a_small_sphere_in_water_um2_per_um3": {"400 to 700 nm": 11, "700 to 1350 nm": 4.3}, "mean_interband_ε2_from_800_to_2500_nm": 44}, "ground_state": {"method": "r²SCAN", "program": "dft", "energy_above_hull_meV_per_atom": 98, "magnetic_order": "none"}, "notes_on_the_results": {"notes": ["The free electrons' plasma energy is 2.57 eV (2.3 across c and 3.0 along c). The plasmon is given for light polarised along c, where the crystal conducts best. That polarisation's ε₁ first rises through zero at 1.01 eV, but with an ε₂ of 38 that is too damped to count as a plasmon. The lowest zero that is sharp, or has little loss, is the plasmon at 18.64 eV.", "For light polarised along c, the ε₂ of the transitions between bands is already over 1 at 0.3 eV, the lowest energy that is looked at, so no onset is given. A clear window, in which it stays under 1 just above the plasmon, is looked for only where the plasmon lies under 5 eV.", "At 633 nm, by axis, ε is 0.95 + 27i across c and 8.6 + 18i along c. Depending on the polarisation, it reflects 58% across c and 47% along c, a contrast of 11 points.", "The absorption of a small sphere of it in water has no strong, clear peak between 0.5 and 5 eV, but rises to 43 μm² per μm³ by 5 eV. The sphere's plasmon needs ε₁ near −3.5 and a small ε₂.", "From 2.72 eV to 3.46 eV, ε₁ is negative for one polarisation and positive for another, and that is the widest of several such stretches. But to count as hyperbolic it has to be larger in size than ε₂ in both, and no such range is 0.05 eV wide. Within that stretch it comes nearest at 2.79 eV, where ε is 2.3 + 20i across c and −2.9 + 25i along c."]}, "run_times": {"this_property": ["r²SCAN single point with independent-particle optics (12 atoms, 300 k-points, 150-point k-mesh for the optics, 184 bands, k·p interpolation between the k-points): 2.4 min on 4 vCPUs (Intel Xeon)."]}}